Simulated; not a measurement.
{"formula": "YPu3O8", "space_group": "R-3m", "property": "optical response and colour of a metal", "method": {"name": "r²SCAN+U (U = 1 eV on Pu)", "program": "dft", "known_error": "In our tests on 21 metals, its reflectance near 633 nm missed the measured one by 4 percentage points in the median, but by 19 to 28 in copper, TiN and AuAl₂, and in an earlier test by 38 in VN."}, "notes": ["The spectrum is that of independent particles, without local fields or spin–orbit coupling. The free electrons' damping isn't calculated, but taken as 0.1 eV. The transitions between bands are smeared by 0.1 eV, and their lifetimes, which would smooth peaks and dips, are left out.", "A reflectance is a flat surface's at normal incidence, and the colour is that of its mirror reflection in daylight. They and ε are means over polarisations. The film is free-standing and has that mean ε, and the sunlight is AM1.5G. The sphere is far smaller than the wavelength, and a value for a range is a mean over photon energy.", "The lowest plasmon is taken as the first energy at which ε₁ rises through zero with an ε₂ under 2, or under 5 if that zero is sharp. The strongest peak of energy loss can lie far higher.", "The remaining notes are on the crystal's structure and ground state.", "r²SCAN+U can choose the wrong magnetic order, or give one to a crystal that really has none."], "caution": "The crystal's structure or ground state is in some doubt; see the notes after the results.", "structure": {"cell": {"a": 3.826, "c": 36.723}, "sites": [["Y", "3a", 0, 0, 0], ["Pu", "3b", 0, 0, 0.5], ["Pu", "6c", 0, 0, 0.2512], ["O", "6c", 0, 0, 0.0652], ["O", "6c", 0, 0, 0.1878], ["O", "6c", 0, 0, 0.31], ["O", "6c", 0, 0, 0.4371]], "relaxed_in": "r²SCAN+U (U = 1 eV on Pu)", "starting_structure": "a calculated one, made by putting other elements into a structure from the Materials Project or the Crystallography Open Database and relaxing it with the learned potential PET-OMat"}, "values": {"unscreened_plasma_energy_of_free_electrons_eV": 1.12, "polarisation_of_plasmon_and_onset": "across c", "lowest_plasmon_eV": 0.44, "interband_onset_eV": 0.7, "width_of_clear_window_above_plasmon_eV": 0.26, "reflectance_percent": {"450 nm": 18, "550 nm": 21, "633 nm": 19, "650 nm": 18}, "permittivity_at_633_nm": {"ε1": 6.0, "ε2": 1.6}, "interband_ε2": {"0.5 eV": 0.15, "0.75 eV": 2.1, "1 eV": 3.7, "1.25 eV": 3.0, "1.5 eV": 2.4, "2 eV": 1.7, "3 eV": 2.3, "5 eV": 3.6}, "colour_CIELAB": {"L*": 52, "a*": -3, "b*": 3, "C*": 5}, "sunlight_absorbed_by_an_opaque_piece_percent": 81, "daylight_through_a_10_nm_film_percent": 73, "width_of_hyperbolic_range_eV": null, "absorption_of_a_small_sphere_in_water_um2_per_um3": {"400 to 700 nm": 7.3, "700 to 1350 nm": 4.5}, "mean_interband_ε2_from_800_to_2500_nm": 2.5}, "ground_state": {"method": "r²SCAN+U", "program": "dft", "energy_above_hull_meV_per_atom": 29, "magnetic_order": "ferromagnetic", "kind_of_order_is_decided_in_this_method": false}, "notes_on_the_results": {"notes": ["The free electrons' plasma energy is 1.12 eV (1.2 across c and 0.9 along c). The plasmon is given for light polarised across c, where the crystal conducts best. With the transitions between bands, the lowest plasmon lies at 0.44 eV, where that polarisation's ε₁ rises through zero and ε₂, with the free electrons' part, is 1.7. By axis, the lowest plasmons are: 0.44 eV across c and 0.37 eV along c.", "Up to 8 eV, the mean ε₂ of the transitions between bands has local peaks of 3.9 at 1.1 eV, 2.9 at 2.5 eV, 4.0 at 5.4 eV and 4.7 at 6.7 eV. For light polarised across c, the ε₂ of the transitions between bands first reaches 1 at 0.70 eV. It stays under 1 from the plasmon up to 0.70 eV, which is a clear window of 0.26 eV.", "At 633 nm, depending on the polarisation, the reflectance runs from 17 to 21%, a contrast of 4 points.", "Between 0.5 and 5 eV, a small sphere of it in water absorbs with its most prominent peak at 1.49 eV, where its cross-section for each volume is 5.1 μm² per μm³ and ε is 3.9 + 3.3i for the polarisation that absorbs most. By 5 eV that cross-section has risen further, to 21. The sphere's plasmon needs ε₁ near −3.5 and a small ε₂.", "From 0.36 eV to 0.48 eV, ε₁ is negative for one polarisation and positive for another. But to count as hyperbolic it has to be larger in size than ε₂ in both, and no such range is 0.05 eV wide. Within that stretch it comes nearest at 0.40 eV, where ε is −1.8 + 2.2i across c and 1.6 + 1.4i along c.", "These are the figures of the magnetic order that is given, and can change much with that order. The plasma energy and colour can be far off if the moments are false. Correlation, which makes the electrons of a narrow f band heavier, is left out, so the real plasma energies are probably lower. Its magnetic order, with its orbitals, has less symmetry than the structure, and so adds to any difference between polarisations. Domains, or warmth, would average that part out. r²SCAN+U misplaces the f levels of Pu, so the transitions from or to them are unreliable.", "The order of its spins splits polarisations that the structure makes alike, so its contrast between polarisations and any hyperbolic range may owe something to that order, and aren't given as values.", "The remaining notes are on the crystal's structure and ground state.", "The ground state's moments on plutonium are the spins alone, without the orbital moments that spin–orbit coupling brings. The real moments on plutonium, and their order, may be quite different, or they may vanish.", "The magnetic order is undecided, since the lowest states are too close to rank with confidence.", "An order of the f orbitals strains the crystal by up to 0.8% and shifts atoms by up to 0.02 Å, which is averaged out in the structure that is given.", "The crystal comes out as a metal with its U, which suits insulators: a U favours moments, and an order of charges or orbitals that would open a gap can be missed."]}, "run_times": {"this_property": ["r²SCAN+U single point with independent-particle optics (12 atoms, 572 k-points, 91 empty bands, k·p interpolation between the k-points, spin-polarised): 1.8 h on 16 vCPUs (AMD EPYC)."]}}